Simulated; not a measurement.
{"formula": "GdY2Pd3In3", "space_group": "Amm2", "property": "magnetic ground state among collinear orders", "method": {"name": "r²SCAN", "program": "dft", "known_error": "On compounds whose moments are Gd's in our tests, it told rightly whether a magnet has a net moment or is an antiferromagnet in 74 of 88, and gave a net moment to 14 of the 68 antiferromagnets. Its competing phases and elements may have used any of our builds. Put on one zero, their energies agreed within 0.13 meV per atom in nine of ten, but about one magnetic run in fifty ended in another state."}, "notes": ["The moments are spins alone, and a site's is that within a sphere whose radius is about 0.4 of its atom's shortest bond.", "r²SCAN can choose the wrong magnetic order in a metal."], "caution": "Some of these results are doubtful; see the notes after them.", "structure": {"cell": {"a": 3.854, "b": 13.307, "c": 7.688}, "sites": [["Gd", "2a", 0, 0, 0], ["Y", "4d", 0, 0.204, 0.386], ["Pd", "2a", 0, 0, 0.5923], ["Pd", "4e", 0.5, 0.1665, 0.0907], ["In", "2b", 0.5, 0, 0.335], ["In", "4e", 0.5, 0.1298, 0.7186]], "relaxed_in": "r²SCAN", "starting_structure": "a calculated one from the Open Quantum Materials Database"}, "values": {"magnetic_order": "ferromagnetic", "kind_of_order_is_decided_in_this_method": false, "net_moment_μB_per_formula_unit": 7.59, "magnetisation_T": 0.45, "site_moments_μB": {"Gd": 7.13}, "spin_polarisation_at_fermi_level_percent": -5, "list_of_orders": [{"order": "parallel spins", "energy_meV_per_magnetic_atom": 0}, {"order": "spins opposed in all of the Gd–Gd pairs at 3.82 Å and half at 7.72 Å", "energy_meV_per_magnetic_atom": 6.4}, {"order": "spins opposed in none of the Gd–Gd pairs at 3.82 Å and all at 7.72 Å", "energy_meV_per_magnetic_atom": 12.6}, {"order": "spins opposed in none of the Gd–Gd pairs at 3.82 Å and half at 7.72 Å", "energy_meV_per_magnetic_atom": 13.2}]}, "ground_state": {"method": "r²SCAN", "program": "dft", "energy_above_hull_meV_per_atom": 0}, "notes_on_the_results": {"notes": ["By their coarse meshes of k-points, the list's energies can be several meV off.", "The polarisation is averaged over about 0.1 eV, and is negative since it favours the minority spin.", "The magnetic order is undecided, since the lowest states are too close to rank with confidence. One of them has opposed spins and no net moment, and the values are for another.", "This is the lowest state found from seven collinear starts. The list's distances and energies, per Gd, are from rougher runs with fewer k-points, on the structure relaxed from parallel spins. With the two compared states relaxed and with the full k-points, the best other state lies 1.3 meV per Gd higher. The list leaves out further states, from +15.2 up."]}}